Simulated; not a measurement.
{"formula": "Na3CuF7", "space_group": "Cm", "property": "effective masses", "method": {"name": "r²SCAN without spin–orbit coupling or phonons, as the bare bands' conductivity masses, averaged over each edge's carriers at 300 K", "program": "The DFT code and BoltzTraP2 26.3.1"}, "notes": ["A carrier's mass is the harmonic mean over directions.", "The distance to the next band is the least at one k-point, among the states within 0.1 eV of the edge.", "The moments are held in their order, which a real crystal may have lost at 300 K. Another order, even of nearly the same energy, can halve or double a heavy mass.", "Values are capped at 50 mₑ. A heavier mass is only rough, and the interpolation's noise can make it far too light.", "The remaining notes are on the crystal's structure and ground state.", "r²SCAN can choose the wrong magnetic order, or give one to a crystal that really has none."], "caution": "Some of these results are doubtful; see the notes after them.", "structure": {"cell": {"a": 7.11, "b": 7.878, "c": 5.564, "beta": 117.31}, "sites": [["Na", "2a", 0, 0, 0], ["Na", "4b", 0.0006, 0.2872, 0.5286], ["Cu", "2a", 0.5021, 0, 0.0319], ["F", "2a", 0.3441, 0, 0.2273], ["F", "2a", 0.6573, 0, 0.8337], ["F", "2a", 0.9961, 0, 0.5604], ["F", "4b", 0.1717, 0.3275, 0.2646], ["F", "4b", 0.3314, 0.173, 0.7999]], "relaxed_in": "r²SCAN", "starting_structure": "a calculated one from the Alexandria database"}, "values": {"electron_mass_mₑ": 13, "electron_masses_by_direction_mₑ": {"along [101]": 4.3, "along b": "over 50", "at 16° from [10−1]": "over 50"}, "electron_density_of_states_mass_mₑ": 16, "effective_density_of_conduction_states_at_300_K_per_cm3": 1.5e+21, "distance_to_the_next_conduction_band_of_its_spin_eV": 1.86, "hole_mass_mₑ": 44, "hole_masses_by_direction_mₑ": {"along b": 27, "at 10° from a": "over 50", "at 10° from the normal to the ab plane": "over 50"}, "hole_density_of_states_mass_mₑ": 20, "effective_density_of_valence_states_at_300_K_per_cm3": 2.2e+21, "distance_to_the_next_valence_band_of_its_spin_eV": 0.0}, "ground_state": {"method": "r²SCAN", "program": "dft", "energy_above_hull_meV_per_atom": 73, "magnetic_order": "antiferromagnetic"}, "notes_on_the_results": {"notes": ["Electrons: 4.29 mₑ along [101], 770 along b and 1100 at 16° from [10−1], with a harmonic mean of 12.7. Their density-of-states mass, with all bands and valleys, is 15.6 mₑ. At the edge's own wavevector, the next band of its spin lies 1.96 eV higher. Among the states within 0.1 eV of the edge, that vertical distance falls to about 1.86 eV.", "Holes: 26.9 mₑ along b, 55 at 10° from a and 75 at 10° from the normal to the ab plane, with a harmonic mean of 43.6. Their density-of-states mass, with all bands and valleys, is 19.9 mₑ. At the edge's own wavevector, the next band of its spin lies 0.09 eV lower. Among the states within 0.1 eV of the edge, that vertical distance falls to zero.", "The gap of these bands, 0.35 eV, is well under HSE06's, 1.73, but HSE06 can overstate the gaps of such compounds, so either may be the nearer.", "The real crystal may be a metal, without these band edges.", "The magnetic cell is twice as large as the crystal's primitive cell. That folds the bands, so the next band can be the same one, brought from another wavevector.", "The remaining notes are on the crystal's structure and ground state.", "Without a U, the gap in r²SCAN of a compound with moments on an open d shell can be several times too narrow."], "on_the_method": {"known_error": "We have no test on magnets or on bands as narrow as its electrons' and holes', whose masses depend strongly on the functional, and whose real carriers often hop as small polarons."}}, "run_times": {"this_property": ["r²SCAN single point with band energies, 4 runs (22 atoms, 144 k-points, spin-polarised): from 71 s (bands at 65 k-points) to 4.0 min (bands at 320 k-points) on 16 vCPUs (Intel Xeon), summing to 8.4 min.", "BoltzTraP2, band interpolation and Boltzmann transport (22 atoms, 8 bands, 179 irreducible k-points): 4 s on 4 vCPUs (AMD EPYC).", "Together these used 2.2 vCPU-hours."]}}